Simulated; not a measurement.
{"property": "core-level binding energies and their shifts (XPS)", "surface": "bare Ti(0001)", "species": "What this step leaves on the surface.", "step": "Dissociative adsorption, on bare Ti(0001): SiH₄ dissociates at its bond to H", "equation": "SiH₄ → SiH₃* + H*", "notation": "A star marks what is bound to the surface.", "molecules": ["SiH₄, silane"], "structure_from": "r²SCAN+rVV10 in our DFT code relaxed it, after a search with a learned potential. In that functional the step's energy is -2.82 eV, where a negative one is downhill. That doesn't show that the step occurs, and the product may have lower forms.", "series": ["Core levels after a step on several surfaces: SiH₄ dissociates at its bond to H, changing the surface"], "slab": "The slab was cut from the bulk crystal, with 4 atomic layers. The lowest 2 are held at the bulk's places. Here its cell has 64 Ti, Si and 4 H in all, on 1.19 nm², which makes 0.84 of the added species per nm². This slab's lowest state is magnetic in r²SCAN+rVV10, and more weakly so in RPBE, which wasn't checked against a measurement.", "definition": "A binding energy is the energy that takes one electron out of that atom's core shell, with the other electrons relaxed and the nuclei held, as in the main line of an X-ray photoelectron spectrum (XPS). It counts from the Fermi level. For a shift from a gas, the clean face's work function is added. A shift is this line less the other, so that a positive one is a higher binding energy. Its initial-state part is the change in the depth of the shell's Kohn–Sham level without a hole, and its final-state part is the rest, which is negative where the hole is better screened. Satellites, multiplets and vibrations are left out.", "method": "Plane-wave PAW DFT in VASP 6.6.1, in r²SCAN, RPBE and PBEsol, all on that one structure, with a cutoff of 450 eV, real-space projectors, Gaussian smearing of 0.15 eV, a Γ-centred 3×3 mesh, and the Coulomb kernel cut off across the vacuum. The PAW files are Ti_sv, Si_GW and H. Each energy is the difference of two self-consistent total energies, with and without the hole (ΔSCF). The hole is spherical and has no spin, and the rest of the core is frozen. The runs have no spin. The electron goes to the Fermi level. Our own classical correction, for a charge and its mirror image with the calculated dipole, takes out the repulsion of the hole's periodic images. Charges are Bader's, from critic2, and count the hole's own. They're only a rough guide to a shift, since a hole makes its atom's basin swell, and the border between two atoms of one element moves easily. So a species' gain of Bader electrons overstates what the hole draws from the slab, most of all where its atom is bonded to the surface. A bond here is a distance within about 0.4 Å of the sum of two covalent radii. For H that is 0.3 Å, so a line's fragment may be named without an H that bridges to the surface.", "scale": "The calculation gives only differences, so each functional is made to match one measured line of each element, which no shift depends on: Si 2p3/2 at 107.1 eV in SiH4 gas (our estimate from the 107.3 eV that Ozaki et al., 2016 give for Si 2p, which we take for the doublet's centre); Ti 2p3/2 at 453.8 eV from the Fermi level in titanium (as given by the X-Ray Data Booklet).", "known_errors": "Our lab check was on faces of metals, clean and with atoms or small molecules. r²SCAN missed 19 measured shifts of the substrate's own top atoms by 0.07 eV on average, or 20% of their mean size (RPBE by 0.06 eV and PBEsol by 0.06 eV), and by 0.1 at most, and had the right sign in 15 of the 15 of 0.2 eV or more. It missed 34 binding energies by 0.20 eV on average, or 0.05% (RPBE by 0.26 eV and PBEsol by 0.27 eV), and by 0.7 at most. In a change of those from one species or surface to another it missed by 0.29 eV, or 23% of the changes' mean size. That met our own marks. It had no case like this one, with such a species on this sort of substrate, so these values' errors may be larger. On the molecules by which we chose the PAW files, r²SCAN's shifts differed on average from those of all-electron PySCF, whose whole core relaxes, by 0.18 eV for Si (7%; 6 molecules; 0.11 eV in the final-state part alone) and 0.09 eV for Ti (3%; 3 molecules; 0.10 eV in the final-state part alone). In tests on Al, Cu or Ru, a line moved by 0.02 eV on average and 0.07 at most with the holes twice as far apart, at the same coverage (6 holes, in PBEsol); by 0.01 eV on average and 0.02 at most with a finer k-mesh (6 holes, in PBEsol); by 0.04 eV on average and 0.14 at most with a cutoff of 600 eV and exact projectors (6 holes, in r²SCAN). At the top of a tall species the holes' distance moved one by 0.11 eV. No thicker slab of a metal was tested. No shift of a surface species from a free molecule was checked against measurements, and such a one also has the error of the face's vacuum level. The lines are for this coverage, and include the field of the species in the other cells. In three PBEsol tests outside metals, a quarter of the coverage moved a line by 0.14 to 0.37 eV, or 14 to 27% of the species' change to the vacuum level. A line also depends on its structure: bonds 0.02 Å shorter moved one molecule's Hf 4f by 0.22 eV.", "doubts_on_the_structure": ["Each line's atom is described by its bonds in the structure that was used."], "substrate": {"about": "Its own lines are of a hole in a supercell of 96 atoms of the bulk crystal, at the slab's calculated lattice. The scales' crystals have lattices of their own, so even a pure metal's line can differ a little from the one that sets its scale.", "binding_energy_eV": {"Ti 2p3/2": {"r²SCAN": 453.73, "RPBE": 453.73, "PBEsol": 453.73}}, "clean_face's_work_function_eV": {"r²SCAN": 4.56, "RPBE": 4.31, "PBEsol": 4.49}, "work_function_with_the_species_in_r²SCAN_eV": 4.52}, "lines": [{"line": "Si 2p3/2", "atom": "Si1", "which_is": "Si in SiH3, bonded to 3 H, and to 3 Ti of the surface", "atoms_like_it_with_itself": 1, "bond_lengths_ang": {"H": [1.49, 1.61, 1.61], "surface Ti": [2.54, 2.58, 2.6]}, "height_over_the_clean_face's_outermost_heavy_atom_ang": 2.0, "binding_energy_eV": {"r²SCAN": 99.37, "RPBE": 99.46, "PBEsol": 99.5}, "shifts": [{"from": "free SiH4's Si bonded to 4 H", "eV": {"r²SCAN": -3.17, "RPBE": -3.34, "PBEsol": -3.11}, "initial-state_part_in_r²SCAN_eV": 0.55, "final-state_part_in_r²SCAN_eV": -3.72}], "in_r²SCAN": {"bader_charge_without_and_with_the_hole_e": [0.96, 0.12], "species'_gain_of_bader_electrons_with_the_hole": 0.92, "correction_for_the_hole's_images_already_included_eV": 0.0}}, {"line": "Ti 2p3/2", "atom": "Ti2", "which_is": "surface Ti bonded to 2 H and 9 Ti, and to Si of the species", "atoms_like_it_with_itself": 1, "bond_lengths_ang": {"H": [1.92, 1.97], "Ti": "2.85 to 3.00", "species Si": [2.6]}, "height_over_the_clean_face's_outermost_heavy_atom_ang": 0.2, "binding_energy_eV": {"r²SCAN": 453.72, "RPBE": 453.74, "PBEsol": 453.72}, "shifts": [{"from": "the substrate's own line", "eV": {"r²SCAN": -0.01, "RPBE": 0.0, "PBEsol": -0.01}, "initial-state_part_in_r²SCAN_eV": 0.1, "final-state_part_in_r²SCAN_eV": -0.11}], "in_r²SCAN": {"bader_charge_without_and_with_the_hole_e": [0.75, 0.14], "correction_for_the_hole's_images_already_included_eV": 0.0}}, {"line": "Ti 2p3/2", "atom": "Ti3", "which_is": "surface Ti bonded to H and 9 Ti", "atoms_like_it_with_itself": 2, "bond_lengths_ang": {"H": [1.96], "Ti": "2.74 to 3.00"}, "height_over_the_clean_face's_outermost_heavy_atom_ang": -0.1, "binding_energy_eV": {"r²SCAN": 453.72, "RPBE": 453.74, "PBEsol": 453.73}, "shifts": [{"from": "the substrate's own line", "eV": {"r²SCAN": -0.01, "RPBE": 0.0, "PBEsol": 0.0}, "initial-state_part_in_r²SCAN_eV": 0.16, "final-state_part_in_r²SCAN_eV": -0.17}], "in_r²SCAN": {"bader_charge_without_and_with_the_hole_e": [0.0, -0.5], "correction_for_the_hole's_images_already_included_eV": 0.0}}, {"line": "Ti 2p3/2", "atom": "Ti4", "which_is": "surface Ti bonded to H and 9 Ti, and to Si of the species", "atoms_like_it_with_itself": 1, "bond_lengths_ang": {"H": [1.94], "Ti": "2.81 to 2.99", "species Si": [2.58]}, "height_over_the_clean_face's_outermost_heavy_atom_ang": 0.1, "binding_energy_eV": {"r²SCAN": 453.59, "RPBE": 453.62, "PBEsol": 453.61}, "shifts": [{"from": "the substrate's own line", "eV": {"r²SCAN": -0.14, "RPBE": -0.12, "PBEsol": -0.13}, "initial-state_part_in_r²SCAN_eV": -0.04, "final-state_part_in_r²SCAN_eV": -0.1}], "in_r²SCAN": {"bader_charge_without_and_with_the_hole_e": [0.51, -0.13], "correction_for_the_hole's_images_already_included_eV": 0.0}}, {"line": "Ti 2p3/2", "atom": "Ti5", "which_is": "surface Ti bonded to 10 Ti, and to Si of the species", "atoms_like_it_with_itself": 1, "bond_lengths_ang": {"Ti": "2.67 to 3.69", "species Si": [2.54]}, "height_over_the_clean_face's_outermost_heavy_atom_ang": -0.3, "binding_energy_eV": {"r²SCAN": 453.33, "RPBE": 453.38, "PBEsol": 453.38}, "shifts": [{"from": "the substrate's own line", "eV": {"r²SCAN": -0.4, "RPBE": -0.35, "PBEsol": -0.36}, "initial-state_part_in_r²SCAN_eV": -0.4, "final-state_part_in_r²SCAN_eV": 0.0}], "in_r²SCAN": {"bader_charge_without_and_with_the_hole_e": [0.08, -0.59], "correction_for_the_hole's_images_already_included_eV": 0.0}}], "agreement_of_the_functionals": {"shifts_whose_sign_they_agree_on": 3, "shifts_whose_sign_they_disagree_on": 0, "other_shifts_within_0.1_eV_of_zero_in_one_or_more": 2, "their_mean_span": "0.06 eV, or 9% of the shifts' mean size"}, "clean_face's_top_atoms'_binding_energies_in_r²SCAN_eV": ["Ti bonded to 9 Ti, 0.0 Å deep: 453.67", "Ti bonded to 12 Ti, 2.2 Å deep: 453.67"], "structure": {"about": "In Å, with z along the outward normal. The atoms with lines are numbered, and the rest of the species and the slab's nearest atoms follow.", "cell_ang": [[11.71, 0.0, 0.0], [-5.855, 10.141, 0.0], [0.0, 0.0, 21.0]], "atoms": ["Si1 0.00 0.00 0.00", "Ti2 -1.54 1.22 -1.70", "Ti3 -0.10 3.73 -2.02", "Ti4 1.42 1.16 -1.80", "Ti5 -0.07 -1.21 -2.23", "H 1.16 1.12 0.12", "H -1.24 1.01 0.18", "H 0.04 -0.52 1.39", "H -1.52 3.01 -0.88", "Ti -1.63 -0.39 -4.24", "Ti 1.50 -0.40 -4.25", "Ti -0.07 -3.08 -4.23", "Ti -0.07 1.96 -4.12", "Ti -1.56 4.65 -4.19", "Ti 1.40 4.64 -4.20", "Ti 2.79 -1.29 -1.92", "Ti -2.94 -1.26 -1.93", "Ti -2.96 3.77 -1.93", "Ti 2.80 2.11 -4.17", "Ti 4.31 1.26 -2.00", "Ti -4.45 1.26 -2.02", "Ti 2.83 3.77 -1.97", "Ti -2.92 2.11 -4.14", "Ti -1.52 -3.80 -1.94", "Ti 1.38 -3.82 -1.97", "Ti -1.55 6.34 -1.99", "Ti 1.41 6.33 -2.00"]}, "run_times": ["the ground state of a slab in VASP, in PBEsol and then RPBE and then r²SCAN (69 atoms): 4,706 s on 16 vCPUs (AMD EPYC).", "a core hole of a slab in VASP, in PBEsol and then RPBE and then r²SCAN, 5 runs (69 atoms): 3,663 to 6,231 s each on 16 vCPUs (AMD EPYC, Intel Xeon)."]}